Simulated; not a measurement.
{"formula": "Ca4O3(OH)2", "space_group": "P-3m1", "property": "orbital make-up of the electronic states", "method": {"name": "r²SCAN+rVV10, with Löwdin's projections of the states", "program": "our DFT code", "known_error": "In our tests on 61 crystals, our DFT code and VASP agreed within 0.05 eV on a centre and 1 point on a share nine times in ten, but another choice of orbitals often changes a share by 10 to 60% of itself, and typically moves a centre by 0.1 eV, or by 0.3 for an early metal's d and 0.7 for a metal's p."}, "notes": ["Our DFT code projects the states on free atoms' orbitals, made orthogonal by Löwdin's method, and our own script averages over energy, so counts and shares are approximate.", "A shell's centre is the mean energy of the middle 80% of its filled states, over all its element's atoms, and its marks are the means around their 10% and 90% points. Its count includes its share of the bonds, so a formally empty shell has one too.", "What a shell has below the lowest energy that is counted, as in the 2s bands of N, O and F, is left out, so its count can be short.", "Energies are from the valence-band top, and states are counted down to −12 eV. A shell may have gaps between its marks, so its centre is a mean and needn't be a level. Weight in a distant band can pull a mark far out, and the centre too.", "The shares of the highest filled and the lowest empty state are means over any states that are degenerate with them. Those within 0.3 eV can differ, since a flatter band nearby can outweigh that state.", "The rest of the states lies in shells that aren't named, such as most elements' outer s, or in no orbital, as between the atoms. Most metals' empty p shells aren't projected on, so their neighbours' counts and shares take in part of that weight.", "The empty d shell of Ca is projected on for the shares, and not for the counts.", "The d shell of Ca is wide enough to take in part of the neighbours' states, so its weight in the filled states can be too high.", "The remaining notes are on the crystal's structure and ground state.", "The gap in r²SCAN+rVV10 is typically 20 to 30% too narrow, by our tests."], "structure": {"cell": {"a": 3.429, "c": 13.079}, "sites": [["Ca", "2c", 0, 0, 0.3146], ["Ca", "2d", "1/3", "2/3", 0.1046], ["O", "1a", 0, 0, 0], ["O", "2d", "1/3", "2/3", 0.4058], ["O", "2d", "1/3", "2/3", 0.7907], ["H", "2d", "1/3", "2/3", 0.4795]], "relaxed_in": "r²SCAN+rVV10", "starting_structure": "a calculated one, made by putting other elements into a structure from the Materials Project or the Crystallography Open Database and relaxing it with the learned potential PET-OMat"}, "values": {"filled_shells": {"O 2p": {"electrons_per_atom": 5.3, "centre_eV": -1.31, "lower_mark_eV": -3.9, "upper_mark_eV": -0.5}, "H 1s": {"electrons_per_atom": 0.3, "centre_eV": -5.41, "lower_mark_eV": -5.9, "upper_mark_eV": -4.9}}, "shares_within_0.3_eV_of_the_valence_band_top_percent": {"O 2p": 93, "Ca 3d": 5, "the rest": 2}, "shares_within_0.3_eV_of_the_conduction_band_bottom_percent": {"Ca 3d": 96, "O 2p": 2, "the rest": 2}, "shares_of_the_highest_filled_state_percent": {"O 2p": 97, "Ca 3d": 1, "the rest": 2}, "shares_of_the_lowest_empty_state_percent": {"Ca 3d": 97, "O 2p": 1, "the rest": 2}}, "ground_state": {"method": "r²SCAN+rVV10", "program": "our DFT code", "energy_above_hull_meV_per_atom": 11, "magnetic_order": "none"}, "run_times": {"this_property": ["Our DFT code, r²SCAN+rVV10 single point with density of states, 2 runs (11 atoms, 243 k-points, 1,805-point k-mesh for the density of states): 11 s each on 16 vCPUs (Intel Xeon).", "Of these, the runs added for the analysis of the shells (methods run: r²SCAN+rVV10) used 2.9 vCPU-minutes.", "Of these, the runs added for the analysis of the band edges (methods run: r²SCAN+rVV10) used 2.9 vCPU-minutes.", "A calculation may also rest on runs that weren't added for it."]}}